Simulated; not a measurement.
{"formula": "FeZrF6", "space_group": "P-1", "property": "orbital make-up of the electronic states", "method": {"name": "r²SCAN+U (U = 2.5 eV on Fe), with Löwdin's projections of the states", "program": "our DFT code", "known_error": "In our tests on eleven compounds of Cr to Ni, VASP's U, which acts on other orbitals than our DFT code's, gave the d states 1 to 9 points more of the valence edge, in one made the lowest empty state another band's, and moved the d states' centre up by up to 0.4 eV and the anion's p down by up to 0.6 in the five where those were compared, while another choice of orbitals often changes a share by 10 to 60% of itself."}, "notes": ["Our DFT code projects the states on free atoms' orbitals, made orthogonal by Löwdin's method, and our own script averages over energy, so counts and shares are approximate.", "A shell's centre is the mean energy of the middle 80% of its filled states, over all its element's atoms, and its marks are the means around their 10% and 90% points. Its count includes its share of the bonds, so a formally empty shell has one too.", "What a shell has below the lowest energy that is counted, as in the 2s bands of N, O and F, is left out, so its count can be short.", "Energies are from the valence-band top, and states are counted down to −12 eV. A shell may have gaps between its marks, so its centre is a mean and needn't be a level. Weight in a distant band can pull a mark far out, and the centre too.", "The U lowers the filled states of the shell that it acts on and raises the empty ones, so these figures depend on its size.", "The shares of the highest filled and the lowest empty state are means over any states that are degenerate with them. Those within 0.3 eV can differ, since a flatter band nearby can outweigh that state.", "The rest of the states lies in shells that aren't named, such as most elements' outer s, or in no orbital, as between the atoms. Most metals' empty p shells aren't projected on, so their neighbours' counts and shares take in part of that weight.", "The remaining notes are on the crystal's structure and ground state.", "In our tests on five chlorides and bromides, the gap in r²SCAN with a U was up to 1.5 eV too narrow. We have tested no fluoride, whose gap may be several eV too narrow.", "r²SCAN+U can choose the wrong magnetic order, or give one to a crystal that really has none."], "caution": "The crystal's structure or ground state is in some doubt; see the notes after the results.", "values": {"filled_shells": {"Fe 3d": {"electrons_per_atom": 6.1, "centre_eV": -3.31, "lower_mark_eV": -6.6, "upper_mark_eV": -0.3}, "Zr 4d": {"electrons_per_atom": 1.5, "centre_eV": -6.37, "lower_mark_eV": -7.6, "upper_mark_eV": -4.9}, "F 2p": {"electrons_per_atom": 5.6, "centre_eV": -5.41, "lower_mark_eV": -7.0, "upper_mark_eV": -4.3}}, "shares_within_0.3_eV_of_the_valence_band_top_percent": {"Fe 3d": 94, "F 2p": 5, "Zr 4d": 1}, "shares_within_0.3_eV_of_the_conduction_band_bottom_percent": {"Zr 4d": 49, "Fe 3d": 41, "F 2p": 7, "the rest": 3}, "shares_of_the_highest_filled_state_percent": {"Fe 3d": 93, "F 2p": 6}, "shares_of_the_lowest_empty_state_percent": {"Zr 4d": 49, "Fe 3d": 43, "F 2p": 6, "the rest": 3}}, "structure": {"cell": {"a": 5.46, "b": 5.521, "c": 5.687, "alpha": 61.53, "beta": 61.83, "gamma": 60.25}, "sites": [["Fe", "1a", 0, 0, 0], ["Zr", "1h", 0.5, 0.5, 0.5], ["F", "2i", 0.1651, 0.3443, 0.7452], ["F", "2i", 0.2478, 0.8349, 0.2526], ["F", "2i", 0.3455, 0.7469, 0.743]], "relaxed_in": "r²SCAN+U (U = 2.5 eV on Fe)", "starting_structure": "a calculated one from the Open Quantum Materials Database"}, "ground_state": {"method": "r²SCAN+U", "program": "our DFT code", "energy_above_hull_meV_per_atom": 20, "magnetic_order": "antiferromagnetic"}, "notes_on_the_results": {"notes": ["The remaining notes are on the crystal's structure and ground state.", "The crystal's relaxation moved far from the starting structure.", "The electrons with a U may settle in several states, and this is the lowest that a search found in this cell."]}, "run_times": {"this_property": ["Our DFT code, r²SCAN+U single point with density of states (16 atoms, 108 k-points, 864-point k-mesh for the density of states, spin-polarised): 86 s on 16 vCPUs (Intel Xeon)."]}}